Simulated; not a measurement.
{"what": "the Si 2p and O 1s XPS lines at a defect", "defect": "interstitial H", "place": "1.8 Å into the amorphous SiO₂ from interface 1, strained Si₀.₅Ge₀.₅(001) under SiO₂", "stack": "SiO₂ on strained Si₀.₅Ge₀.₅(001)", "series": ["XPS lines: interstitial H in a stack of SiO₂ on strained Si₀.₅Ge₀.₅(001), by its depth at interface 1, strained Si₀.₅Ge₀.₅(001) under SiO₂"], "model": "The clean cell has 208 atoms and is 10.9 × 10.9 Å in the plane. It repeats 18 Å of Si₀.₅Ge₀.₅ and 12 Å of amorphous SiO₂, with no vacuum. In the plane the Si₀.₅Ge₀.₅ has r²SCAN's lattice constant of Si (a = 5.444 Å). The alloy is ordered, but its atoms that bond to the film's anions are all Si, and so are those that bear H. Its band edges are those of a 16-atom cell, which in r²SCAN lay within 0.06 eV (about 10% of the gap) of the mean of six random 64-atom ones. The film is one small, fully bonded network of about 2.2 g/cm³, which stands in for the glass. The channel's atoms with one, two and three bonds to O number 2, 5 and 2 at interface 1, and 2, 5 and 0 at interface 2. The cell has the bonds of a model of SiO₂ on Si(001). That is one of 48 networks that were annealed by switching bonds under a model of springs, with six H atoms on chosen sorts of site. The learned potential PET-MAD relaxed the lowest, and r²SCAN chose among eight for a low energy, a clean gap, a small field in the channel and a usual density. The cell was aged until 47 anneals and pushes with PET-MAD proposed nothing that r²SCAN put 0.01 eV lower. r²SCAN then relaxed its atoms and its period. A real interface has many local structures, and this is only one. The disorder of so small a cell leaves a built-in field of about 0.5 V/nm in the film, in HSE06, which shifts its levels with depth.", "method": "XPS binding energies by ΔSCF in VASP 6.6.1, with plane waves to 420 eV and PAW potentials, in the screened hybrid HSE06, the meta-GGA r²SCAN and the GGA PBEsol, each self-consistent. A binding energy is the total energy with one core electron taken from one atom, less the ground state's, with the atoms held. The valence electrons relax about the hole. The hole is spherical and has no spin, and the other core electrons are frozen, so there are no multiplets, spin–orbit splittings, satellites or widths. The structures were relaxed beforehand in our DFT code's HSE06. The runs have the one k-point (¼, ¼, ¼). The electron leaves the cell, and the hole's periodic images are removed by this study's own solution of Komsa and Pasquarello's model, with the layers' calculated optical permittivities. That leaves a lone hole at its nearest interface, with the thick layer on each side going on for ever, and with any layer of under 8.5 Å between them as it is. No layer has free carriers. The defect has the lowest form that a search found near its site, from starts that were built by rule or proposed by learned potentials. It's named as it was built, and its bonds show what it became. Only a few of the added and near atoms have a hole. Most near ones were picked for a bond to an added atom or for the largest change of their potential in our DFT code, so they aren't typical. Each charge has the spin that a search for lower electronic states found in our DFT code, and keeps it with the hole. Of the charges that stayed at the defect, those given are up to three that HSE06 has lowest as the Fermi level crosses the gap of Si₀.₅Ge₀.₅, with the one at its top, and the neutral one of a bare O vacancy. None under −4 was tried, and those over +4 only for some impurities and added protons. The defect's own images are removed by that model too, with static permittivities, and its cell is lined up with the clean stack at the far atoms. The PAW files are Ge_d_GW, H, O and Si_GW. VASP's warning from BRMIX comes once, as a charged cell's run starts from neutral atoms' densities, and is harmless there. Where mixing didn't settle, a run went on by direct minimisation, and any error from FEXCP is that first try's.", "known_errors": "Against measurements, this study's HSE06 values (r²SCAN's at metals) were off on average by 0.32 eV (28.4%) in 55 shifts of atoms at interfaces or defects (with the right sign in 50 of the 51 of 0.3 eV or more), 0.33 eV (12.1%) in 16 shifts between layers (with the right sign in 16 of the 16 of 0.3 eV or more) and 0.42 eV (42% of a typical shift of 1 eV) in 38 lines counted from another element's or from a metal's Fermi level. Our marks are 25% with nine right signs in ten for each of the first two groups, and 0.5 eV for the third. By those, the first misses. Without GeO₂'s values, whose miss led us to change Ge's PAW file, the first group was 0.29 eV (26.6%) off, and the first misses. 49 more measured values have no calculated one. A measured peak's assignment to a bonding is itself often inferred, and some were measured on another shell, as Ga's and Ge's 3d. Of the shifts in the first two groups, Si's 36 were 0.20 eV (10.8%) off; O's 12 were 0.50 eV (32.1%) off. As a test of the frozen core, HSE06's shifts between gas molecules were set against all-electron ΔSCF in PySCF: Si 2p was, on average over 5 shifts, 0.26 eV (12%) too large; O 1s was, on average over 15 shifts, 0.02 eV (1%) off. In r²SCAN, a cell of twice the area moved six shifts in three clean stacks by up to 0.04 eV (4% of a shift of 1 eV), and a 4 × 4 mesh of k-points by up to 0.01. A shift between two layers includes this model's interface dipole. Its error can only be judged from the band offsets, which have the functional's own error too. In our DFT code's HSE06 its barrier for electrons from Si₀.₅Ge₀.₅ into amorphous SiO₂, as a mean over its interfaces, is 0.70 eV (23%) under one laboratory's measurement. Over this study's defects the size checks average 0.02, 0.03 and 0.07 eV at charges 0, ±1 and ±2 (about 9, 3 and 6% of the initial-state changes), though far-reaching forms have none. At ±3 and ±4, where few have one, the correction for the defect's images averages 0.4 eV (25%). No higher charge has one, so those are the least sure. ", "notes": ["An unpaired electron splits the lines of the atoms that it lies on, and the values are of the mean.", "No value is given where the far atoms' levels don't move as a lone hole would move them, so that its images can't be removed. That is so in PBEsol for Si125 in charge 0."], "conventions": "A shift is positive where the binding energy is higher, and counts from a layer's mean line in the clean stack: Si 2p from that of the Si₀.₅Ge₀.₅ and O 1s from that of the amorphous SiO₂. A mean line is that of the layer's regular inner atoms, with their mean initial state and the mean screening of up to three of them. A shift's initial-state part is that of the core's Kohn–Sham level in the ground state, and its final-state part is the rest, which comes from how the hole is screened. Each binding energy is calculated as a difference from the same line in a gas, and put on an absolute scale by the measured Si 2p at 107.3 eV in SiH₄ (as given in Ozaki, arXiv:1607.05544, 2016) and O 1s at 539.9 eV in H₂O (as given in Huang, J. Chem. Theory Comput., 20, 7990, 2024). A shift uses no measured value. The valence edge of Si₀.₅Ge₀.₅ is its bulk's, at the layer's middle in the clean stack, in each functional's own bands, and a crystal's includes spin–orbit coupling. Its distance from this cell's last filled level is our DFT code's, with r²SCAN's for PBEsol. A measurement from the Fermi level is higher by that level's height over the edge. An IAO charge is an atom's charge in our DFT code's intrinsic atomic orbitals, in HSE06, without the hole. Atoms keep their numbers in the clean stack. A depth counts from the plane that divides two layers, which an interface's own atoms can lie on either side of. Both interfaces are strained Si₀.₅Ge₀.₅(001) under SiO₂. Added atoms follow the last. A change is an atom's binding energy with the defect, less its own in the clean stack. Places in Å count from the defect's centre, with z across the layers. In the model of the images the defect is three Gaussian charges of either sign, at that centre and 4 Å above and below it, which add up to its own and are fitted to the far atoms' levels. A size check is what a cell of twice the area, relaxed again, would add to a line's initial-state part, going by the potential at that atom in our DFT code's HSE06. The values don't include it.", "mean_lines_of_the_clean_stack": [{"line": "Si 2p", "layer": "Si₀.₅Ge₀.₅", "inner_atoms": 36, "of_which_a_hole_counts_in_the_mean": 1, "shift_eV": "the zero", "Si 2p binding energy from the valence edge of Si₀.₅Ge₀.₅, eV": {"HSE06": 99.67, "r²SCAN": 99.78, "PBEsol": 100.07}, "standard_deviation_of_their_initial_state_shifts_in_PBEsol_eV": 0.07, "slope_of_the_layer's_initial_state_shifts_along_z_in_PBEsol_eV_per_nm": -0.03, "part of the line that is screening by the other layers, in the continuum model, eV": 0.02}, {"line": "Si 2p", "layer": "amorphous SiO₂", "inner_atoms": 17, "of_which_a_hole_counts_in_the_mean": 3, "shift_eV": {"HSE06": 4.2, "r²SCAN": 4.3, "PBEsol": 3.9}, "Si 2p binding energy from the valence edge of Si₀.₅Ge₀.₅, eV": {"HSE06": 103.86, "r²SCAN": 104.08, "PBEsol": 103.98}, "standard_deviation_of_their_initial_state_shifts_in_PBEsol_eV": 0.23, "slope_of_the_layer's_initial_state_shifts_along_z_in_PBEsol_eV_per_nm": 0.69, "part of the line that is screening by the other layers, in the continuum model, eV": -0.24}, {"line": "O 1s", "layer": "amorphous SiO₂", "inner_atoms": 28, "of_which_a_hole_counts_in_the_mean": 3, "shift_eV": "the zero", "O 1s binding energy from the valence edge of Si₀.₅Ge₀.₅, eV": {"HSE06": 532.85, "r²SCAN": 533.13, "PBEsol": 533.27}, "standard_deviation_of_their_initial_state_shifts_in_PBEsol_eV": 0.15, "slope_of_the_layer's_initial_state_shifts_along_z_in_PBEsol_eV_per_nm": 0.69, "part of the line that is screening by the other layers, in the continuum model, eV": -0.24}], "the_same_atoms_in_the_clean_stack": [{"atom": "Si125", "place": "1.4 Å into the amorphous SiO₂ from interface 1", "bonds_angstrom": {"O152": 1.635, "O201": 1.636, "O191": 1.637, "Ge103": 2.456}, "iao_charge": 1.51, "Si 2p shift, eV": {"HSE06": 3.09, "r²SCAN": 3.13, "PBEsol": 2.81}, "parts_of_PBEsol's_shift_eV": {"initial_state": 1.65, "final_state": 1.16}}, {"atom": "O201", "place": "3.0 Å into the amorphous SiO₂ from interface 1", "bonds_angstrom": {"Si137": 1.624, "Si125": 1.636}, "bond_angles_degrees": [155], "iao_charge": -0.91, "O 1s shift, eV": {"HSE06": -0.45, "r²SCAN": -0.44, "PBEsol": -0.46}, "parts_of_PBEsol's_shift_eV": {"initial_state": 0.11, "final_state": -0.57}}], "with_the_defect": [{"charge": "0", "net_spin_moment_mu_B": 1, "hirshfeld_spins_in_dft's_HSE06": {"Ge103": 0.5}, "Fermi levels at which our DFT code's HSE06 has it lowest of the charges that stayed at the defect, in eV over the valence edge of Si₀.₅Ge₀.₅ where that layer comes nearest, in a gap of 0.74 eV": [0.0, 0.34], "place": "1.8 Å into the amorphous SiO₂ from interface 1", "new_bonds_angstrom": {"Si125–H209": 1.46}, "broken_bonds_angstrom": {"Ge103–Si125": 3.34}, "atoms_with_a_hole": [{"atom": "Si125", "which": "bonded to the added H", "place": "2.0 Å into the amorphous SiO₂ from interface 1", "bonds_angstrom": {"H209": 1.46, "O201": 1.624, "O191": 1.628, "O152": 1.636}, "iao_charge": 1.59, "Si 2p shift, eV": {"HSE06": 3.26, "r²SCAN": 3.3}, "change_eV": {"HSE06": 0.17, "r²SCAN": 0.17}, "size_check_eV": -0.02}, {"atom": "O201", "which": "2.5 Å from the defect's centre", "place": "3.6 Å into the amorphous SiO₂ from interface 1", "bonds_angstrom": {"Si137": 1.619, "Si125": 1.624}, "bond_angles_degrees": [128], "iao_charge": -0.92, "O 1s shift, eV": {"HSE06": -0.38, "r²SCAN": -0.41, "PBEsol": -0.44}, "parts_of_PBEsol's_shift_eV": {"initial_state": -0.11, "final_state": -0.33}, "change_eV": {"HSE06": 0.06, "r²SCAN": 0.03, "PBEsol": 0.02}, "parts_of_PBEsol's_change_eV": {"initial_state": -0.22, "final_state": 0.24}, "size_check_eV": 0.0}], "near_atoms_angstrom": {"H209": [0.0, 0.0, 0.0], "Si125": [0.88, -1.15, 0.2], "O201": [1.03, -1.34, 1.8], "O191": [2.33, -0.72, -0.42], "O200": [-2.46, 0.32, -0.07], "O152": [0.22, -2.49, -0.45], "Si105": [-1.89, 1.34, -1.22], "Ge103": [-0.41, 0.07, -2.63], "O198": [-1.47, -0.62, 2.23], "O174": [-1.24, 2.61, -0.38], "Si117": [-2.5, 0.41, 1.55], "Si137": [-0.14, -1.24, 2.92], "Si131": [3.35, 0.53, -0.58], "O196": [2.65, 1.77, -1.37], "O206": [-2.13, 1.93, 1.98], "Si135": [-1.52, 3.18, 1.12], "Si123": [-0.93, -3.65, -0.6]}, "PBEsol's initial-state changes of the near atoms' lines, with no hole, eV": {"Si125 2p": -0.51, "O201 1s": -0.22, "O191 1s": -0.04, "O200 1s": -0.01, "O152 1s": 0.01, "Si105 2p": 0.08, "Ge103 2p": -0.18, "O198 1s": 0.19, "O174 1s": 0.05, "Si117 2p": 0.12, "Si137 2p": -0.12, "Si131 2p": 0.03, "O196 1s": 0.02, "O206 1s": 0.03, "Si135 2p": 0.02, "Si123 2p": 0.13}}, {"charge": "−1", "net_spin_moment_mu_B": 0, "Fermi levels at which our DFT code's HSE06 has it lowest of the charges that stayed at the defect, in eV over the valence edge of Si₀.₅Ge₀.₅ where that layer comes nearest, in a gap of 0.74 eV": [0.34, 0.74], "place": "2.0 Å into the amorphous SiO₂ from interface 1", "new_bonds_angstrom": {"Si125–H209": 1.46}, "broken_bonds_angstrom": {"Ge103–Si125": 2.99}, "atoms_with_a_hole": [{"atom": "Si125", "which": "bonded to the added H", "place": "2.0 Å into the amorphous SiO₂ from interface 1", "bonds_angstrom": {"H209": 1.46, "O191": 1.633, "O152": 1.642, "O201": 1.648}, "iao_charge": 1.54, "Si 2p shift, eV": {"HSE06": 2.6, "r²SCAN": 2.68, "PBEsol": 2.38}, "parts_of_PBEsol's_shift_eV": {"initial_state": 0.72, "final_state": 1.66}, "change_eV": {"HSE06": -0.49, "r²SCAN": -0.45, "PBEsol": -0.43}, "parts_of_PBEsol's_change_eV": {"initial_state": -0.92, "final_state": 0.49}, "size_check_eV": -0.02}, {"atom": "O201", "which": "2.4 Å from the defect's centre", "place": "3.6 Å into the amorphous SiO₂ from interface 1", "bonds_angstrom": {"Si137": 1.609, "Si125": 1.648}, "bond_angles_degrees": [125], "iao_charge": -0.93, "O 1s shift, eV": {"HSE06": -1.13, "r²SCAN": -1.12, "PBEsol": -1.06}, "parts_of_PBEsol's_shift_eV": {"initial_state": -0.72, "final_state": -0.34}, "change_eV": {"HSE06": -0.68, "r²SCAN": -0.68, "PBEsol": -0.6}, "parts_of_PBEsol's_change_eV": {"initial_state": -0.83, "final_state": 0.23}, "size_check_eV": 0.02}], "near_atoms_angstrom": {"H209": [0.0, 0.0, 0.0], "Si125": [0.85, -1.19, 0.02], "O201": [1.02, -1.43, 1.64], "O200": [-2.46, 0.24, -0.3], "O191": [2.33, -0.78, -0.53], "Si105": [-1.8, 1.21, -1.48], "O198": [-1.51, -0.7, 2.04], "Ge103": [-0.17, -0.22, -2.62], "O152": [0.18, -2.58, -0.54], "Si117": [-2.52, 0.34, 1.31], "O174": [-1.26, 2.53, -0.6], "Si137": [-0.17, -1.32, 2.72], "O206": [-2.15, 1.85, 1.75], "Si131": [3.31, 0.49, -0.78], "O196": [2.59, 1.71, -1.57], "Si135": [-1.56, 3.1, 0.88], "O179": [2.1, 2.55, 1.92]}, "PBEsol's initial-state changes of the near atoms' lines, with no hole, eV": {"Si125 2p": -0.92, "O201 1s": -0.83, "O200 1s": -0.56, "O191 1s": -0.5, "Si105 2p": -0.55, "O198 1s": -0.22, "Ge103 2p": -1.29, "O152 1s": -0.48, "Si117 2p": -0.32, "O174 1s": -0.47, "Si137 2p": -0.56, "O206 1s": -0.41, "Si131 2p": -0.31, "O196 1s": -0.31, "Si135 2p": -0.37, "O179 1s": -0.25}}], "agreement_of_the_functionals_on_the_changes": {"margin": 0.1, "all methods": {"on_each_atom's_sign": {"agree": 3, "disagree": 0, "too_close_to_tell": 1}, "on_each_pair's_order": {"agree": 6, "disagree": 0}}, "r²SCAN against HSE06": {"on_each_atom's_sign": {"agree": 3, "disagree": 0, "too_close_to_tell": 1}, "on_each_pair's_order": {"agree": 6, "disagree": 0}, "mean_difference": 0.0025, "mean_absolute_difference_as_percent_of_the_mean_size": 5.0, "mean_absolute_difference_in_changes_between_atoms_as_percent_of_their_mean_size": 6.8}, "PBEsol against HSE06": {"on_each_atom's_sign": {"agree": 2, "disagree": 0, "too_close_to_tell": 1}, "on_each_pair's_order": {"agree": 3, "disagree": 0}, "mean_difference": 0.0333, "mean_absolute_difference_as_percent_of_the_mean_size": 14.6, "mean_absolute_difference_in_changes_between_atoms_as_percent_of_their_mean_size": 16.2}}, "median minutes for one hole on 32 CPUs, with each functional starting from the last one's orbitals": {"PBEsol": 4.3, "r²SCAN": 4.5, "HSE06": 27.6}, "run_times": ["single points of the ground state in VASP, in PBEsol, then r²SCAN, then HSE06, 3 runs (208 to 209 atoms): 1,834 to 4,691 s each on 32 vCPUs (AMD EPYC, Intel Xeon).", "single points with a core hole in VASP, in PBEsol, then r²SCAN, then HSE06, 13 runs (208 to 209 atoms): 1,587 to 6,022 s each on 32 vCPUs (AMD EPYC, Intel Xeon)."]}